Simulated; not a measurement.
{"formula": "ZrTiCr4", "space_group": "F-43m", "property": "relaxed structure and formation energy", "method": {"name": "r²SCAN", "program": "dft", "known_error": "On magnetic metals in our tests, it missed measured formation enthalpies by 0.08 eV per atom and volumes by 2% on average. Its competing phases and elements may have used any of our builds. Put on one zero, their energies agreed within 0.13 meV per atom in nine of ten, but about one magnetic run in fifty ended in another state."}, "notes": ["A learned potential took the relaxation's first steps, and DFT finished it. No distortion of lower symmetry was looked for, except any that an order of spins or orbitals brings, so the crystal may be unstable against one.", "The hull is built from a list of measured and predicted phases of these elements, in the same method. Most of those were relaxed by a learned potential and then loosely by DFT, which in a few left the potential's cell as it was.", "In our tests the cohesive energies of 22 transition metals missed by 0.4 eV per atom on average, and a compound carries its elements' errors in proportion.", "The states at the Fermi level are averaged over about 0.1 eV.", "The relaxed crystal is itself among the listed phases, one from the Materials Project.", "r²SCAN puts the magnetic metals Cr, Fe and Co too low in energy beside many of their compounds, so one that has been made can seem unstable, most of all where that element is among its competing phases. In our tests, the formation energies of CoSb, Co₂P, Zr₂Co, HfCo₂, FeGe, FeSi and Cr₃Si lay about 0.1 to 0.2 eV per atom above measured ones, but those of Pt's alloys with Cr or Fe (CrPt₃, FePt, FePt₃ and Fe₃Pt) lay about as far below.", "r²SCAN can give a metal moments that are too large, or that the real one lacks, and can choose the wrong order."], "caution": "Some of these results are doubtful; see the notes after them.", "values": {"formation_energy_eV_per_atom": 0.142, "energy_above_hull_meV_per_atom": 142, "cohesive_energy_eV_per_atom": 3.91, "band_gap_eV": 0.0, "states_at_fermi_level_per_eV_per_atom": 0.44, "unenhanced_sommerfeld_coefficient_mJ_per_K2_per_mol_of_atoms": 1.04, "density_g_per_cm3": 6.39, "volume_Å3_per_atom": 15.03, "magnetic_order": "antiferromagnetic", "kind_of_order_is_decided_in_this_method": true, "net_moment_μB_per_formula_unit": 0.0, "dimensions_of_bonding": 3, "is_polar": false, "nearest_neighbours_Å": {"Cr–Cr": 2.51, "Ti–Cr": 2.95, "Zr–Cr": 2.95}, "neighbours": {"Zr": "12 Cr at 2.95 Å and 4 Ti at 3.08 Å", "Ti": "12 Cr at 2.95 Å and 4 Zr at 3.08 Å", "Cr": "6 Cr (3 at 2.51 and 3 at 2.52 Å), 3 Ti at 2.95 Å and 3 Zr at 2.95 Å [icosahedron]"}, "lowest_mixture_of_other_formulas": [{"formula": "Cr", "share_of_atoms": 0.667}, {"formula": "Ti", "share_of_atoms": 0.167}, {"formula": "Zr", "share_of_atoms": 0.167}], "energy_above_that_mixture_meV_per_atom": 142}, "structure": {"cell": {"a": 7.118}, "sites": [["Zr", "4a", 0, 0, 0], ["Ti", "4c", 0.25, 0.25, 0.25], ["Cr", "16e", 0.6248, 0.6248, 0.6248]], "relaxed_in": "r²SCAN", "before_relaxation": {"source": "a calculated one from the Alexandria database", "space_group": "F-43m", "cell": {"a": 7.006}, "sites": [["Zr", "4a", 0, 0, 0], ["Ti", "4c", 0.25, 0.25, 0.25], ["Cr", "16e", 0.6248, 0.6248, 0.6248]]}}, "notes_on_the_results": {"notes": ["The formation energy is relative to ω-Zr (lower in r²SCAN than its usual form), ω-Ti (lower in r²SCAN than its usual form) and antiferromagnetic bcc Cr.", "Another structure of this formula, one from the Materials Project in space group P-3m1, lies 11 meV per atom above the crystal.", "In its magnetic order, a distortion strains the crystal by up to 2.7% and shifts atoms by up to 0.02 Å, which is averaged out in the structure that is given."]}, "run_times": {"relaxation_and_ground_state": ["The learned potential PET-OMat, first guess at the structure, which DFT may not use (6 atoms): 10 s on 4 vCPUs (AMD EPYC).", "r²SCAN single point, 26 runs: from 5 s (6 atoms, 7×7×7 k-mesh, light settings) to 80 s (12 atoms, 216 k-points, spin-polarised, light settings) on 4 vCPUs (AMD EPYC), summing to 12 min.", "r²SCAN single point (12 atoms, 500 k-points, spin-polarised): 49 s on 16 vCPUs (Intel Xeon).", "r²SCAN relaxation, 2 runs (6 atoms, 432 k-points): 8 s (5 steps) and 9 s (4 steps) on 4 vCPUs (AMD EPYC).", "r²SCAN relaxation (12 atoms, 245 k-points, spin-polarised, 8 steps): 35 s on 16 vCPUs (AMD EPYC).", "r²SCAN single point, 2 runs (6 atoms, spin-polarised, light settings): 16 s (7×7×7 k-mesh) and 17 s (432 k-points) on 4 vCPUs (AMD EPYC).", "r²SCAN single point with band energies (12 atoms, 500 k-points, bands at 215 k-points, spin-polarised): 50 s on 16 vCPUs (AMD EPYC).", "Together these used 88 vCPU-minutes."]}}